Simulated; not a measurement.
{"formula": "NaTi2I6", "space_group": "C2", "property": "Bader charges", "method": {"name": "r²SCAN+U+rVV10 (U = 1.4 eV on Ti), with Bader's analysis of the density", "program": "our DFT code", "known_error": "In our tests on over 100 crystals, our DFT code's and VASP's mean charges of an element differed by 0.01 e in the median, and by about 0.3 e at most, in perchlorates, where our DFT code's match a calculation with all the electrons."}, "notes": ["Sites are numbered by element in the order of the structure's list, and are given only where an element's atoms differ by 0.05 e or more.", "A Bader charge is not an oxidation state: in a salt it's usually smaller, and in an alloy it also counts how the atoms share the space.", "Our own script averages the atoms' charges, and gives any maximum of the density on a bond between two like atoms of a non-metal or metalloid to those atoms.", "The values leave out spin–orbit coupling.", "The remaining notes are on the crystal's structure and ground state.", "The crystal's structure is within 0.1 Å of space group P312.", "In our tests on five chlorides and bromides, the gap in r²SCAN with a U was up to 1.5 eV too narrow.", "r²SCAN+U+rVV10 can choose the wrong magnetic order, or give one to a crystal that really has none.", "With a U, an order of the d orbitals can distort a crystal far more than it really does."], "caution": "The crystal's structure or ground state is in some doubt; see the notes after the results.", "values": {"mean_charges_e": {"Na": 0.87, "Ti": 1.52, "I": -0.65}, "charges_of_unlike_sites_e": {"Ti1": 1.64, "Ti2": 1.4}, "mean_basin_volumes_Å3": {"Na": 10.1, "Ti": 12.7, "I": 47.2}}, "structure": {"cell": {"a": 7.307, "b": 12.577, "c": 6.946, "beta": 90.35}, "sites": [["Na", "2a", 0, 0, 0], ["Ti", "2b", 0, 0.3359, 0.5], ["Ti", "2b", 0, 0.6639, 0.5], ["I", "4c", 0.1429, 0.4959, 0.7432], ["I", "4c", 0.1713, 0.1789, 0.7345], ["I", "4c", 0.1809, 0.8271, 0.7328]], "relaxed_in": "r²SCAN+U+rVV10 (U = 1.4 eV on Ti)", "starting_structure": "a calculated one from the Alexandria database"}, "ground_state": {"method": "r²SCAN+U+rVV10", "program": "our DFT code", "energy_above_hull_meV_per_atom": 33, "magnetic_order": "ferromagnetic", "kind_of_order_is_decided_in_this_method": false}, "notes_on_the_results": {"notes": ["The remaining notes are on the crystal's structure and ground state.", "The crystal's relaxation began in space group P-31m with 9 atoms in the primitive cell, and didn't keep that symmetry.", "The magnetic order is undecided, since the lowest states are too close to rank with confidence."]}, "run_times": {"this_property": ["Our DFT code, r²SCAN+U+rVV10 single point with Bader charges (9 atoms, 120 k-points, spin-polarised): 1.9 min on 16 vCPUs (Intel Xeon)."]}}